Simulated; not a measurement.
{"formula": "Sr3ZrV2O9", "space_group": "C2", "property": "effective masses", "method": {"name": "r²SCAN+U without spin–orbit coupling or phonons, as the bare bands' conductivity masses, averaged over each edge's carriers at 300 K", "program": "The DFT code and BoltzTraP2 26.3.1"}, "notes": ["A carrier's mass is the harmonic mean over directions.", "The distance to the next band is the least at one k-point, among the states within 0.1 eV of the edge.", "The moments are held in their order, which a real crystal may have lost at 300 K. Another order, even of nearly the same energy, can halve or double a heavy mass.", "Values are capped at 50 mₑ. A heavier mass is only rough, and the interpolation's noise can make it far too light.", "These masses can depend strongly on the U, and with the same U two codes differed by a quarter in one of our tests. Real carriers in such a crystal may hop as small polarons, which are left out.", "The remaining notes are on the crystal's structure and ground state.", "r²SCAN+U can choose the wrong magnetic order, or give one to a crystal that really has none.", "A U can give moments to a compound with one d electron that really has none, as it does the metal SrVO₃, and VO₂, whose ions really pair.", "With a U, an order of the d orbitals can distort a crystal far more than it really does."], "caution": "Some of these results are doubtful; see the notes after them.", "values": {"electron_mass_mₑ": 1.4, "electron_masses_by_direction_mₑ": {"along b": 0.65, "at 21° from [101]": 1.8, "along [10−1]": "over 50"}, "electron_density_of_states_mass_mₑ": 2.8, "effective_density_of_conduction_states_at_300_K_per_cm3": 1.1e+20, "distance_to_the_next_conduction_band_of_its_spin_eV": 0.51, "hole_mass_mₑ": 3.7, "hole_masses_by_direction_mₑ": {"along c": 3.1, "along b": 3.4, "normal to the bc plane": 5.2}, "hole_density_of_states_mass_mₑ": 4.0, "effective_density_of_valence_states_at_300_K_per_cm3": 2e+20, "distance_to_the_next_valence_band_of_its_spin_eV": 0.0}, "structure": {"cell": {"a": 9.733, "b": 5.561, "c": 6.856, "beta": 90.95}, "sites": [["Sr", "2a", 0, 0, 0], ["Sr", "4c", 0.1658, 0.4996, 0.327], ["Zr", "2b", 0, 0.9988, 0.5], ["V", "4c", 0.1665, 0.4971, 0.8409], ["O", "2a", 0, 0.5125, 0], ["O", "4c", 0.0868, 0.2521, 0.6805], ["O", "4c", 0.0898, 0.7326, 0.6737], ["O", "4c", 0.1701, 0.9962, 0.3249], ["O", "4c", 0.2499, 0.2827, 0.0049]], "relaxed_in": "r²SCAN+U (U = 1 eV on V)", "starting_structure": "a calculated one from the Alexandria database"}, "ground_state": {"method": "r²SCAN+U", "program": "dft", "energy_above_hull_meV_per_atom": 20, "magnetic_order": "antiferromagnetic"}, "notes_on_the_results": {"notes": ["Electrons: 0.65 mₑ along b, 1.81 at 21° from [101] and 54 along [10−1], with a harmonic mean of 1.42. Their density-of-states mass, with all bands and valleys, is 2.76 mₑ. At the edge's own wavevector, the next band of its spin lies 0.69 eV higher. Among the states within 0.1 eV of the edge, that vertical distance falls to about 0.51 eV.", "The gap of these bands, 0.73 eV, is well under HSE06's, 2.19, but HSE06 can overstate the gaps of such compounds, so either may be the nearer.", "The magnetic cell is twice as large as the crystal's primitive cell. That folds the bands, so the next band can be the same one, brought from another wavevector.", "The remaining notes are on the crystal's structure and ground state.", "The crystal's relaxation began in space group P-3m1 with 15 atoms in the primitive cell, and didn't keep that symmetry."], "on_the_method": {"known_error": "We have no test on magnets or on bands as narrow as its holes', whose masses depend strongly on the functional and the U, and whose real carriers often hop as small polarons."}}, "run_times": {"this_property": ["r²SCAN+U single point with band energies, 5 runs (30 atoms, 120 k-points, spin-polarised): from 96 s (bands at 48 k-points) to 5.4 min (bands at 282 k-points) on 16 vCPUs (AMD EPYC), summing to 20 min.", "BoltzTraP2, band interpolation and Boltzmann transport (30 atoms, 6 bands, 548 irreducible k-points): 4 s on 4 vCPUs (AMD EPYC).", "Together these used 5.4 vCPU-hours."]}}